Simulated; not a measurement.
{"formula": "Ca2Pt3ZnSn4", "space_group": "P-4m2", "property": "relaxed structure and formation energy", "method": {"name": "r²SCAN", "program": "our DFT code", "known_error": "On alloys and other crystals with few anions or none in our tests, it missed measured formation enthalpies by 0.05 eV per atom and volumes by 1.5% on average. Its competing phases and elements may have used any of our builds. Put on one zero, their energies agreed within 0.13 meV per atom in nine of ten, but about one magnetic run in fifty ended in another state."}, "notes": ["A learned potential took the relaxation's first steps, and DFT finished it. No distortion of lower symmetry was looked for, except any that an order of spins or orbitals brings, so the crystal may be unstable against one.", "The values with spin–orbit coupling rest on a further run, with no atom moved. All the others leave it out. In our tests on six compounds, our DFT code and VASP differed by 0.01 eV per atom on average in the coupling's effect on the formation energy.", "The hull is built from a list of measured and predicted phases of these elements, in the same method. Most of those were relaxed by a learned potential and then loosely by DFT, which in a few left the potential's cell as it was.", "In our tests the cohesive energies of 22 transition metals missed by 0.4 eV per atom on average, and a compound carries its elements' errors in proportion.", "The states at the Fermi level are averaged over about 0.1 eV.", "A label such as Pt1 counts that element's sites, in the structure's order.", "The formation energy is relative to fcc Ca, fcc Pt, hcp Zn and grey Sn.", "Our list of phases has no other structure of this formula, so none was compared.", "r²SCAN puts grey tin, the reference for Sn, about 0.1 eV per atom too far below white tin, the metal (against the real difference in Mehl et al., arXiv:2010.07168). So a metal's formation energy can be about 0.1 eV too high for each Sn atom, as our fit to measured intermetallics also finds, with a wide scatter. That changes its energy above the hull only where elemental Sn is a competing phase."], "structure": {"cell": {"a": 4.481, "c": 11.124}, "sites": [["Ca", "2g", 0, 0.5, 0.2433], ["Pt", "1a", 0, 0, 0], ["Pt", "2g", 0, 0.5, 0.6313], ["Zn", "1b", 0.5, 0.5, 0], ["Sn", "1c", 0.5, 0.5, 0.5], ["Sn", "1d", 0, 0, 0.5], ["Sn", "2g", 0, 0.5, 0.8658]], "relaxed_in": "r²SCAN", "before_relaxation": {"source": "a calculated one from the Alexandria database", "space_group": "P-4m2", "cell": {"a": 4.51, "c": 11.25}, "sites": [["Ca", "2g", 0, 0.5, 0.2432], ["Pt", "1a", 0, 0, 0], ["Pt", "2g", 0, 0.5, 0.6321], ["Zn", "1b", 0.5, 0.5, 0], ["Sn", "1c", 0.5, 0.5, 0.5], ["Sn", "1d", 0, 0, 0.5], ["Sn", "2g", 0, 0.5, 0.8653]]}}, "values": {"formation_energy_eV_per_atom": -0.694, "energy_above_hull_meV_per_atom": 80, "cohesive_energy_eV_per_atom": 4.27, "band_gap_eV": 0.0, "states_at_fermi_level_per_eV_per_atom": 0.42, "unenhanced_sommerfeld_coefficient_mJ_per_K2_per_mol_of_atoms": 0.99, "density_g_per_cm3": 8.96, "volume_Å3_per_atom": 22.34, "magnetic_order": "none", "formation_energy_with_spin_orbit_eV_per_atom": -0.675, "band_gap_with_spin_orbit_eV": 0.0, "states_at_fermi_level_with_spin_orbit_per_eV_per_atom": 0.43, "dimensions_of_bonding": 3, "is_polar": false, "nearest_neighbours_Å": {"Pt–Sn": 2.61, "Zn–Sn": 2.69, "Ca–Sn": 3.39}, "neighbours": {"Ca": "8 Sn (4 at 3.39 and 4 at 3.63 Å), 6 Pt (4 at 3.46 and 2 at 3.51 Å) and 2 Zn at 3.51 Å [1 more Sn at 4.20 Å]", "Pt1": "4 Sn at 2.69 Å, 4 Zn at 3.17 Å and 4 Ca at 3.51 Å", "Pt2": "5 Sn (1 at 2.61 and 4 at 2.67 Å) and 4 Ca at 3.46 Å", "Zn": "4 Sn at 2.69 Å, 4 Pt at 3.17 Å and 4 Ca at 3.51 Å", "Sn1 and Sn2": "4 Pt at 2.67 Å, 4 Sn at 3.17 Å and 4 Ca at 3.63 Å [distorted cuboctahedron]", "Sn3": "3 Pt (1 at 2.61 and 2 at 2.69 Å), 2 Zn at 2.69 Å and 4 Ca at 3.39 Å"}, "lowest_mixture_of_other_formulas": [{"formula": "Ca2Pt3Sn5", "space_group": "Pnma", "share_of_atoms": 0.667, "formation_energy_eV_per_atom": -0.773, "structure_is_from": "the Materials Project"}, {"formula": "CaPtSn", "space_group": "Pnma", "share_of_atoms": 0.2, "formation_energy_eV_per_atom": -1.0, "structure_is_from": "the Materials Project"}, {"formula": "PtZn3", "space_group": "I4/mmm", "share_of_atoms": 0.133, "formation_energy_eV_per_atom": -0.441, "structure_is_from": "the Materials Project"}], "energy_above_that_mixture_meV_per_atom": 80}, "notes_on_the_results": {"notes": ["No lower state came from starting with parallel spins."]}, "run_times": {"relaxation_and_ground_state": ["The learned potential PET-MAD, first guess at the structure, which DFT may not use (10 atoms): 10 s on 4 vCPUs (AMD EPYC).", "Our DFT code, r²SCAN single point, 5 runs (10 atoms): from 14 s (144 k-points, light settings) to 31 s (384 k-points) on 4 vCPUs (Intel Xeon), summing to 2.1 min.", "Our DFT code, r²SCAN relaxation (10 atoms, 196 k-points, 5 steps): 18 s on 16 vCPUs (Intel Xeon).", "Our DFT code, r²SCAN single point with band energies (10 atoms, 196 k-points, bands at 121 k-points): 36 s on 16 vCPUs (Intel Xeon).", "Our DFT code, r²SCAN single point with density of states (10 atoms, 147 k-points, 1,176-point k-mesh for the density of states): 27 s on 16 vCPUs (Intel Xeon).", "Our DFT code, r²SCAN+SOC single point with density of states (10 atoms, 147 k-points, 1,176-point k-mesh for the density of states): 79 s on 16 vCPUs (Intel Xeon).", "Together these used 52 vCPU-minutes."]}}